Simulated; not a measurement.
{"formula": "SnB2O3F2", "space_group": "P31m", "property": "electronic permittivity and Born charges", "method": {"name": "HSE06 perturbation theory, with the ions held, on the structure from r²SCAN", "program": "dft", "known_error": "In our tests of HSE06 on 19 crystals without moments, the electronic permittivity was typically 2% from the measured one, and at worst 35% too low."}, "notes": ["The indices and the reflectance, at normal incidence, hold well below the gap and above the vibrations, and the polarisability is by Clausius and Mossotti's relation. A single permittivity is a mean over directions, and the single index and the reflectance follow from the mean electronic permittivity. The principal indices are listed lowest first, and the birefringence is their spread.", "Tensors have x along a and y in the plane of a and b, and a Born tensor is that of the atom at its site's listed position, with a row for each direction of the field.", "The structure's stability wasn't tested in HSE06.", "The values leave out spin–orbit coupling.", "The remaining notes are on the crystal's structure and ground state.", "The gap in r²SCAN is typically 20 to 30% too narrow, by our tests."], "structure": {"cell": {"a": 4.509, "c": 4.78}, "sites": [["Sn", "1a", 0, 0, 0], ["B", "2b", "1/3", "2/3", 0.3987], ["O", "3c", 0.3941, 0, 0.2948], ["F", "2b", "1/3", "2/3", 0.6945]], "relaxed_in": "r²SCAN", "starting_structure": "a calculated one from the Open Quantum Materials Database"}, "values": {"electronic_permittivity": 3.17, "refractive_index": 1.78, "principal_refractive_indices": [1.76, 1.791, 1.791], "birefringence": 0.031, "reflectance_below_the_gap": 0.079, "electronic_polarisability_Å3_per_formula_unit": 8.44, "electronic_permittivity_tensor": [[3.21, 0, 0], [0, 3.21, 0], [0, 0, 3.1]], "born_charges_e": [{"site": "Sn", "mean": 3.14, "tensor": [[3.18, 0, 0], [0, 3.18, 0], [0, 0, 3.07]]}, {"site": "B", "mean": 2.59, "tensor": [[2.61, -0.28, 0], [0.28, 2.61, 0], [0, 0, 2.57]]}, {"site": "O", "mean": -1.95, "tensor": [[-2.0, 0, -0.7], [0, -2.33, 0], [-0.6, 0, -1.51]]}, {"site": "F", "mean": -1.24, "tensor": [[-0.94, 0.04, 0], [-0.04, -0.94, 0], [0, 0, -1.84]]}]}, "ground_state": {"method": "r²SCAN", "program": "dft", "energy_above_hull_meV_per_atom": 0, "magnetic_order": "none"}, "run_times": {"this_property": ["HSE06 single point (8 atoms, 48 k-points): 10 s on 16 vCPUs (AMD EPYC).", "HSE06 DFPT permittivity and Born charges with their ground state (8 atoms, 48 k-points, 4×4×4 k-mesh for the field's response in a reduced basis, 3×3×3 k-mesh for the exact exchange in that response): 2.7 min on 16 vCPUs (AMD EPYC).", "Together these used 45 vCPU-minutes."]}}